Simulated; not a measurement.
{"formula": "CuV2O6", "space_group": "C2/m", "property": "dielectric response", "method": {"name": "r²SCAN finite displacements for the vibrations and the Born charges, by forces and Berry phases, and HSE06 perturbation theory for the electronic permittivity, at 0 K, in its magnetic order", "program": "dft", "known_error": "In our tests of this method on magnetic insulators in which HSE06 gave a value, most of them with a U, the electronic permittivity was typically 5% from the measured one (12 crystals, whose mean errors reached 10%), and the static one typically 7% (15, many measured at room temperature, whose mean errors reached 21%)."}, "notes": ["Perturbation theory here doesn't take r²SCAN with spin, so the electronic permittivity is HSE06's, on the same structure.", "The indices and the reflectance, at normal incidence, hold well below the gap and above the vibrations, and the polarisability is by Clausius and Mossotti's relation. A single permittivity is a mean over directions, and the single index and the reflectance follow from the mean electronic permittivity. The principal indices are listed lowest first, and the birefringence is their spread.", "Tensors have x along a and y in the plane of a and b, and a Born tensor is that of the atom at its site's listed position, with a row for each direction of the field. An element's sites are numbered in the structure's order.", "The listed frequencies are harmonic, at Γ and transverse, with each degenerate set given once. Stability away from Γ wasn't calculated.", "The remaining notes are on the crystal's structure and ground state.", "r²SCAN can choose the wrong magnetic order, or give one to a crystal that really has none."], "caution": "Some of these results are doubtful; see the notes after them.", "values": {"static_permittivity": 14.1, "electronic_permittivity": 5.13, "ionic_permittivity": 8.99, "refractive_index": 2.26, "principal_refractive_indices": [2.149, 2.299, 2.34], "birefringence": 0.19, "reflectance_below_the_gap": 0.15, "electronic_polarisability_Å3_per_formula_unit": 13.7, "static_permittivity_tensor": [[14.9, 0, 0.81], [0, 18.5, 0], [0.81, 0, 9.02]], "electronic_permittivity_tensor": [[5.42, 0, -0.21], [0, 5.28, 0], [-0.21, 0, 4.67]], "born_charges_e": [{"site": "Cu", "mean": 2.43, "tensor": [[2.99, 0, -0.94], [0, 1.89, 0], [0.07, 0, 2.41]]}, {"site": "V", "mean": 5.23, "tensor": [[5.33, 0, 0.59], [0, 6.32, 0], [-0.69, 0, 4.05]]}, {"site": "O1", "mean": -2.0, "tensor": [[-3.8, 0, 0.87], [0, -0.85, 0], [0.98, 0, -1.35]]}, {"site": "O2", "mean": -2.73, "tensor": [[-1.17, 0, 0.51], [0, -5.3, 0], [0.88, 0, -1.71]]}, {"site": "O3", "mean": -1.72, "tensor": [[-1.85, 0, -1.51], [0, -1.11, 0], [-1.21, 0, -2.19]]}], "infrared_active_frequencies_cm-1": [120, 150, 198, 282, 302, 313, 383, 444, 523, 531, 799, 866], "permittivity_that_each_adds": [0.07, 1.36, 1.15, 0.11, 1.61, 0.01, 0.12, 0.16, 2.71, 0.51, 0.88, 0.3], "other_optical_frequencies_cm-1": [116, 149, 224, 250, 287, 301, 365, 442, 524, 736, 824, 937], "highest_polar_longitudinal_frequency_cm-1": 989}, "structure": {"cell": {"a": 9.199, "b": 3.502, "c": 6.507, "beta": 109.02}, "sites": [["Cu", "2a", 0, 0, 0], ["V", "4i", 0.1986, 0, 0.6646], ["O", "4i", 0.0372, 0, 0.7337], ["O", "4i", 0.3033, 0, 0.4278], ["O", "4i", 0.3464, 0, 0.892]], "relaxed_in": "r²SCAN", "starting_structure": "a calculated one from the Open Quantum Materials Database"}, "ground_state": {"method": "r²SCAN", "program": "dft", "energy_above_hull_meV_per_atom": 8, "magnetic_order": "antiferromagnetic"}, "notes_on_the_results": {"notes": ["Of the 8.99 that the ions add to the mean permittivity, 2.71 comes from the vibration at 523 cm⁻¹ (kinetic energy 85% O and 15% V), 1.61 from that at 302 cm⁻¹ (73% O and 24% V) and 1.36 from that at 150 cm⁻¹ (73% Cu, 17% O and 10% V). The polar vibrations' mean frequency, weighted by what each adds and taken over inverse squares, is 269 cm⁻¹.", "The lowest optical vibration's kinetic energy is 60% O and 40% V, and the highest one's 82% O and 18% V.", "Where the gap without exact exchange is narrow or closed, as it is here, HSE06's electronic permittivity can be far off.", "The structure's symmetry forbids piezoelectricity.", "For comparison, the crystal was relaxed again and calculated wholly in PBEsol, with a U of 7 eV on Cu and 2.4 eV on V. Its volume there is 2.4% smaller. Its gap on the k-mesh is then 1.56 eV. That gives a mean electronic permittivity of 6.70 and a static one of 18.8, with the lowest vibration at 104 cm⁻¹. That relaxation, and any run in PBEsol with phonons or Berry phases, count in this record's times, but not in its values.", "The remaining notes are on the crystal's structure and ground state.", "The crystal lies 8 meV per atom above another structure of this formula, one from the Materials Project in space group P-1.", "Without a U, the gap in r²SCAN of a compound with moments on an open d shell can be several times too narrow."]}, "run_times": {"this_property": ["r²SCAN finite-difference Γ-point phonons with their ground state (18 atoms, 120 k-points, spin-polarised): 26 min on 16 vCPUs (AMD EPYC).", "r²SCAN single point with Berry-phase polarisation, 19 runs (18 atoms, 484 k-points, spin-polarised): 2.9 to 7.1 min each on 16 vCPUs (AMD EPYC), summing to 89 min.", "HSE06 single point (18 atoms, 36 k-points, spin-polarised): 36 s on 16 vCPUs (AMD EPYC).", "HSE06 DFPT permittivity and Born charges with their ground state (18 atoms, 36 k-points, spin-polarised): 16 min on 32 vCPUs (AMD EPYC).", "PBEsol+U single point, 4 runs (18 atoms, spin-polarised): from 8 s (36 k-points, light settings) to 13 s (60 k-points) on 4 vCPUs (AMD EPYC), summing to 44 s.", "PBEsol+U single point (18 atoms, 225 k-points, spin-polarised): 18 s on 16 vCPUs (AMD EPYC).", "PBEsol+U search for the lowest filling of the orbitals, 2 runs (18 atoms, 16 k-points, spin-polarised, light settings): 8 to 19 s each on 4 vCPUs (AMD EPYC).", "PBEsol+U relaxation (18 atoms, 60 k-points, spin-polarised, 8 steps): 14 s on 16 vCPUs (AMD EPYC).", "PBEsol+U single point with band energies, 3 runs (18 atoms, 225 k-points, spin-polarised): from 16 s (bands at 52 k-points) to 21 s (bands at 104 k-points) on 16 vCPUs (AMD EPYC), summing to 55 s.", "PBEsol+U DFPT Γ-point phonons, permittivity and Born charges with their ground state (18 atoms, 108 k-points, 160-point k-mesh for the field's response in a reduced basis, spin-polarised): 34 min on 16 vCPUs (AMD EPYC).", "Together these used 49 vCPU-hours."]}}